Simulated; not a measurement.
{"material": "amorphous SiO₂/largely crystalline HfO₂ with an oxide layer of 50% Be and 50% Ra", "family": "dipole layers between amorphous silica and largely crystalline hafnia", "design": {"dopant": "Ra", "codopant": "Be", "share": 50}, "added_cations_1e14_per_cm2": {"Be": 3.63, "Ra": 3.63}, "method": "Learned potentials made this structure. NEP89 quenched the two films, and PET-MAD relaxed them, and then, with every mass set to 25 u, melted the middle of the stack at 5000 K, held it at 3200 K for 4.5 ps, cooled it to 1400 K in 9 ps and then to 100 K, and relaxed it. r²SCAN at 500 eV (PAW, Γ point, dipole correction) then relaxed it for up to 12 steps, towards 0.12 eV/Å. Atoms tagged 0 stayed where the potentials put them, and those tagged 2 moved as one body. The undoped stacks' and crystalline oxides' values were calculated beforehand in the DFT code, with the same PAW files. A threshold shift is the vacuum step of a blank, which is the same stack with a layer of HfO₂, less this stack's.", "check_against_measurements": "This method missed its check: for six elements, differences between mean shifts were 0.32 V off, where 0.25 was allowed and predicting no change gives 0.44. That supports a large change's direction, and not its size. The other quantities are unchecked. No measured shift was compared for Be. No measured shift was compared for Ra.", "limits": "There is no silicon channel, gate metal or fixed charge, and the layer was put at the interface by hand. The potentials have no explicit long-range electrostatics. PET-MAD's energies favour large dipoles more than r²SCAN's do, so it probably exaggerates differences between layers. The slab's free faces can set its gap. The melt's height is fixed by an assumed volume for each oxide, which the added thickness mostly repeats.", "note": "This is one small glass. Its step scatters from glass to glass by 0.6 to 1.2 V, depending on the layer, so only the mean of many is a prediction. A state's shares are as the DFT code divides it among the atoms, and another division would give other shares.", "zero_of_the_shifts": "The blank only adds HfO₂ to HfO₂, which should shift nothing, yet its vacuum step lies 0.26 ± 0.05 V from that of the stack with no layer, for an unknown cause. So the zero of these shifts is unsure by about that much, and those from the blank were mostly more negative than the measured ones.", "threshold_shift_of_all_cells_V": {"mean": -0.628, "standard_error": 0.077, "cells": 128, "mean_from_the_stack_with_no_layer": -0.363}, "r2SCAN": {"vacuum_step_hafnia_less_silica_eV": -0.432, "slab_gap_eV": 2.615, "highest_filled_state_shares": {"Si": 0.0, "O": 0.93, "Hf": 0.02, "Be": 0.02, "Ra": 0.03}, "lowest_empty_state_shares": {"Si": 0.0, "O": 0.35, "Hf": 0.63, "Be": 0.0, "Ra": 0.02}, "threshold_shift_V": 0.036, "largest_force_left_eV_per_angstrom": 0.096, "dopants": {"Be": {"effective_coordination_number": 2.71, "oxygen_bond_angstrom": 1.529, "share_of_its_oxygens_on_Si": 0.64, "share_of_its_oxygens_on_Hf": 0.55}, "Ra": {"effective_coordination_number": 6.88, "oxygen_bond_angstrom": 2.853, "share_of_its_oxygens_on_Si": 0.46, "share_of_its_oxygens_on_Hf": 0.85}}, "Si_O_Si_bridges": 41, "oxygens_on_one_Si": 14, "O_O_bonds": 0}, "structure_from_the_learned_potentials": {"cell_angstrom": [10.5, 10.5, 30.0], "elements": "Si O O Si Si Si Si O O Si Si O Si O O O O O O Si O O Si O O O O Si O Si O Si O O O O O O Si O O O Si O Si O Si Si O Si O Si Si O O Si O O O O O O O Si O Si O O O O O O O O O O Hf O O O O O O Hf Hf O Hf Hf Hf Hf O Hf O O Hf Hf Hf O O O O O O Hf Hf O O O O O O O Hf O O Hf O O O O O Hf O Hf O O O O O O O Hf O Hf O Hf Hf O O O Hf O Hf Hf O O O Be O Ra O Be O Ra Be O Ra Ra O Be", "tags": "1110011111001010100011011001101010001010101110000111001010011011011101011112112112111111121112112111212211211121221112212111221212211211211122111111111111111111", "positions_angstrom": [[0.216, 4.185, 12.987], [4.799, 5.059, 10.326], [4.116, 2.247, 20.409], [3.596, 3.694, 6.689], [5.059, 10.08, 8.509], [7.908, 4.419, 12.158], [3.827, 5.839, 11.358], [1.651, 1.127, 11.35], [1.748, 10.252, 13.645], [1.14, 10.404, 12.185], [6.963, 6.134, 8.276], [6.933, 4.547, 8.567], [9.959, 9.374, 10.969], [4.485, 0.013, 5.298], [0.59, 9.37, 18.14], [4.47, 0.942, 7.813], [7.491, 9.753, 15.209], [0.477, 1.61, 7.956], [4.698, 9.013, 7.361], [1.615, 8.083, 7.148], [4.159, 5.229, 12.843], [10.445, 5.955, 9.372], [4.222, 6.594, 6.642], [7.77, 6.035, 11.972], [8.072, 3.625, 10.764], [10.227, 4.294, 7.298], [6.672, 10.283, 8.675], [4.885, 8.804, 11.307], [6.512, 3.858, 12.777], [5.058, 1.201, 6.296], [1.343, 3.005, 13.218], [3.952, 9.093, 5.897], [9.793, 10.351, 9.708], [4.401, 7.62, 5.361], [2.312, 8.982, 5.939], [0.42, 6.954, 7.075], [4.201, 7.378, 11.287], [8.428, 6.353, 7.574], [4.383, 3.552, 9.821], [5.656, 6.439, 7.384], [8.985, 8.113, 11.004], [4.059, 3.789, 8.236], [6.383, 8.63, 15.659], [3.372, 3.016, 10.935], [7.201, 3.245, 9.449], [4.502, 2.638, 5.845], [7.608, 0.792, 7.776], [0.862, 3.185, 7.773], [8.03, 2.126, 8.648], [7.552, 7.384, 11.061], [5.938, 5.433, 14.811], [1.018, 5.029, 10.162], [9.959, 5.845, 7.814], [2.048, 3.235, 6.673], [9.898, 10.358, 12.327], [10.395, 0.1, 8.21], [6.97, 7.01, 9.62], [1.39, 3.783, 9.2], [3.802, 5.15, 6.04], [4.557, 9.588, 9.928], [5.605, 9.483, 16.815], [8.996, 0.065, 7.347], [0.202, 4.468, 11.417], [5.31, 4.471, 13.705], [0.916, 9.347, 7.949], [4.145, 1.971, 15.379], [5.763, 2.644, 9.923], [6.51, 8.516, 11.607], [6.688, 1.162, 6.46], [2.298, 5.75, 10.819], [2.917, 7.122, 7.557], [9.092, 3.888, 13.17], [3.468, 3.626, 17.855], [7.434, 1.909, 15.292], [5.28, 8.194, 14.593], [6.745, 0.265, 24.702], [10.316, 5.665, 16.05], [2.596, 7.452, 13.827], [8.675, 6.041, 23.061], [4.043, 5.058, 19.964], [5.046, 1.854, 16.785], [9.939, 4.001, 22.32], [6.271, 6.383, 18.678], [6.898, 0.587, 16.817], [3.468, 9.215, 14.262], [6.256, 1.072, 18.817], [5.22, 2.997, 18.626], [8.325, 3.927, 19.355], [0.24, 2.347, 21.418], [5.273, 5.842, 23.571], [0.321, 7.615, 20.333], [5.559, 2.479, 21.837], [9.1, 10.256, 20.254], [3.586, 9.433, 23.529], [7.015, 10.066, 19.946], [10.348, 5.955, 21.688], [7.612, 7.62, 22.355], [6.496, 3.453, 20.211], [1.405, 5.596, 17.343], [0.204, 3.399, 15.61], [6.658, 4.843, 24.545], [3.052, 7.465, 18.638], [0.378, 7.542, 22.825], [5.505, 9.884, 23.511], [10.185, 0.59, 18.777], [5.468, 8.916, 19.771], [7.419, 2.708, 22.612], [5.962, 6.425, 21.708], [9.402, 2.341, 19.882], [3.476, 7.896, 21.239], [1.997, 2.504, 22.446], [7.84, 9.41, 18.109], [2.75, 0.576, 22.274], [6.071, 7.912, 23.681], [8.95, 5.633, 20.129], [7.918, 7.416, 18.494], [7.914, 8.103, 20.477], [6.391, 0.297, 21.894], [4.631, 4.128, 22.548], [8.909, 1.218, 17.29], [3.519, 6.573, 24.073], [2.93, 4.166, 21.275], [9.667, 6.912, 17.618], [8.668, 3.107, 16.267], [8.554, 9.299, 22.972], [9.898, 0.833, 22.416], [2.56, 2.205, 15.599], [8.91, 2.428, 24.651], [1.23, 0.642, 20.549], [1.846, 5.667, 22.039], [4.466, 1.319, 23.098], [1.044, 7.47, 18.515], [1.352, 3.693, 20.007], [8.187, 0.957, 23.532], [1.042, 9.029, 11.24], [10.237, 9.36, 21.704], [8.312, 4.084, 23.746], [0.63, 5.434, 13.927], [0.305, 7.384, 15.222], [7.126, 3.519, 17.689], [2.469, 7.7, 22.829], [1.464, 9.631, 22.577], [1.487, 3.54, 17.976], [4.751, 6.967, 19.988], [9.748, 4.056, 17.832], [7.166, 7.31, 16.273], [4.633, 3.22, 14.447], [2.242, 2.421, 11.741], [4.415, 9.79, 12.442], [3.389, 10.214, 18.214], [2.739, 9.071, 16.081], [1.432, 2.804, 14.803], [8.425, 5.06, 15.621], [3.794, 6.365, 16.249], [1.245, 6.905, 14.066], [1.154, 1.62, 17.924], [10.393, 9.845, 15.453], [6.69, 0.812, 12.885], [4.503, 0.601, 14.643], [7.159, 5.923, 15.547]]}, "structure_after_r2SCAN": {"cell_angstrom": [10.5, 10.5, 30.0], "elements": "Si O O Si Si Si Si O O Si Si O Si O O O O O O Si O O Si O O O O Si O Si O Si O O O O O O Si O O O Si O Si O Si Si O Si O Si Si O O Si O O O O O O O Si O Si O O O O O O O O O O Hf O O O O O O Hf Hf O Hf Hf Hf Hf O Hf O O Hf Hf Hf O O O O O O Hf Hf O O O O O O O Hf O O Hf O O O O O Hf O Hf O O O O O O O Hf O Hf O Hf Hf O O O Hf O Hf Hf O O O Be O Ra O Be O Ra Be O Ra Ra O Be", "tags": "1110011111001010100011011001101010001010101110000111001010011011011101011112112112111111121112112111212211211121221112212111221212211211211122111111111111111111", "positions_angstrom": [[0.139, 4.354, 13.055], [4.77, 5.107, 10.312], [3.868, 2.517, 20.597], [3.596, 3.694, 6.689], [5.059, 10.08, 8.509], [7.808, 4.529, 12.18], [3.792, 5.907, 11.332], [1.477, 1.32, 11.447], [1.583, 10.429, 13.73], [0.989, 10.576, 12.27], [6.963, 6.134, 8.276], [6.933, 4.547, 8.567], [9.894, 9.467, 11.014], [4.485, 0.013, 5.298], [0.397, 9.646, 18.325], [4.47, 0.942, 7.813], [7.32, 9.965, 15.408], [0.477, 1.61, 7.956], [4.698, 9.013, 7.361], [1.615, 8.083, 7.148], [4.081, 5.315, 12.824], [10.413, 5.935, 9.377], [4.222, 6.594, 6.642], [7.672, 6.138, 11.956], [8.008, 3.688, 10.806], [10.227, 4.294, 7.298], [6.672, 10.283, 8.675], [4.802, 8.892, 11.351], [6.424, 3.997, 12.85], [5.058, 1.201, 6.296], [1.208, 3.165, 13.418], [3.952, 9.093, 5.897], [9.789, 10.378, 9.698], [4.401, 7.62, 5.361], [2.312, 8.982, 5.939], [0.42, 6.954, 7.075], [4.142, 7.451, 11.271], [8.428, 6.353, 7.574], [4.367, 3.586, 9.838], [5.656, 6.439, 7.384], [8.923, 8.202, 11.014], [4.059, 3.789, 8.236], [6.195, 8.852, 15.844], [3.34, 3.076, 10.962], [7.192, 3.252, 9.47], [4.502, 2.638, 5.845], [7.608, 0.792, 7.776], [0.862, 3.185, 7.773], [8.03, 2.126, 8.648], [7.477, 7.485, 11.046], [5.789, 5.643, 14.863], [1.007, 5.03, 10.165], [9.959, 5.845, 7.814], [2.048, 3.235, 6.673], [9.756, 10.488, 12.33], [10.395, 0.1, 8.21], [6.954, 7.062, 9.589], [1.39, 3.783, 9.2], [3.802, 5.15, 6.04], [4.521, 9.649, 9.935], [5.408, 9.715, 16.984], [8.996, 0.065, 7.347], [0.259, 4.477, 11.461], [5.215, 4.635, 13.768], [0.916, 9.347, 7.949], [3.985, 2.203, 15.5], [5.741, 2.668, 9.933], [6.434, 8.609, 11.598], [6.688, 1.162, 6.46], [2.282, 5.814, 10.741], [2.917, 7.122, 7.557], [9.012, 4.085, 13.192], [3.3, 3.926, 18.105], [7.28, 2.149, 15.507], [5.12, 8.432, 14.747], [6.443, 0.555, 24.919], [10.133, 5.95, 16.182], [2.474, 7.596, 13.963], [8.373, 6.331, 23.278], [3.69, 5.442, 20.246], [4.866, 2.092, 16.912], [9.637, 4.291, 22.537], [5.988, 6.734, 18.881], [6.732, 0.806, 16.994], [3.279, 9.379, 14.382], [6.039, 1.308, 18.98], [5.039, 3.187, 18.79], [8.091, 4.18, 19.551], [-0.052, 2.642, 21.644], [4.971, 6.131, 23.788], [0.069, 7.875, 20.516], [5.255, 2.771, 22.045], [8.882, 10.516, 20.428], [3.284, 9.722, 23.746], [6.771, 10.336, 20.152], [10.063, 6.25, 21.902], [7.31, 7.909, 22.572], [6.247, 3.701, 20.398], [1.214, 5.878, 17.489], [0.052, 3.687, 15.828], [6.356, 5.132, 24.762], [2.821, 7.788, 18.853], [0.076, 7.832, 23.042], [5.203, 10.174, 23.728], [10.032, 0.863, 18.989], [5.185, 9.254, 20.068], [7.117, 2.998, 22.829], [5.677, 6.718, 21.929], [9.14, 2.594, 20.1], [3.184, 8.185, 21.48], [1.695, 2.794, 22.663], [7.566, 9.61, 18.346], [2.448, 0.866, 22.491], [5.769, 8.202, 23.898], [8.668, 5.923, 20.288], [7.71, 7.642, 18.717], [7.665, 8.379, 20.707], [6.089, 0.587, 22.111], [4.329, 4.418, 22.765], [8.727, 1.439, 17.511], [3.217, 6.863, 24.29], [2.634, 4.465, 21.494], [9.462, 7.183, 17.761], [8.502, 3.358, 16.475], [8.252, 9.588, 23.19], [9.596, 1.123, 22.634], [2.437, 2.556, 15.791], [8.608, 2.718, 24.868], [0.976, 0.95, 20.773], [1.544, 5.957, 22.256], [4.164, 1.609, 23.315], [0.82, 7.747, 18.7], [1.084, 3.976, 20.209], [7.885, 1.247, 23.749], [0.973, 9.183, 11.339], [9.929, 9.645, 21.932], [8.01, 4.374, 23.963], [0.491, 5.634, 13.968], [0.107, 7.603, 15.269], [6.923, 3.779, 17.882], [2.167, 7.99, 23.046], [1.162, 9.921, 22.794], [1.303, 3.839, 18.177], [4.456, 7.303, 20.193], [9.539, 4.291, 18.062], [6.924, 7.495, 16.444], [4.55, 3.379, 14.517], [2.18, 2.559, 11.789], [4.292, 9.854, 12.493], [3.191, 10.521, 18.35], [2.523, 9.299, 16.179], [1.272, 3.085, 14.999], [8.251, 5.293, 15.774], [3.707, 6.619, 16.502], [1.103, 7.081, 14.174], [0.982, 1.918, 18.133], [10.26, 10.095, 15.606], [6.413, 0.997, 13.113], [4.262, 0.821, 14.747], [6.983, 6.147, 15.645]]}, "run_times": ["melt and quench of 2 cells with the learned potential PET-MAD, 64 runs (160 atoms): 2,158 to 6,108 s each on 4 vCPUs (AMD EPYC, Intel Xeon).", "r²SCAN relaxation, 128 runs (160 atoms): 242 to 1,417 s each on 16 vCPUs (AMD EPYC, Intel Xeon).", "HSE06 single point, 4 runs (160 atoms): 644 to 973 s each on 16 vCPUs (AMD EPYC, Intel Xeon)."]}